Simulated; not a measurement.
{"formula": "Ga2Al2As2O9", "space_group": "Pbam", "property": "point defect", "of": {"defect": "Ga on As's site"}, "method": {"name": "r²SCAN supercell at one k-point, searched from several starting structures in PBEsol, corrected for its size, and set against HSE06's band edges", "program": "VASP 6.6.1, with our DFT code for the band edges and the permittivity, and pydefect 0.10.1 for the correction"}, "notes": ["Charges from 0 to −2 were calculated, in a supercell of 60 atoms whose images lie 9.6 Å apart. There, at one mean-value k-point, away from Γ, VASP relaxed eight defect structures with PBEsol, and then, with r²SCAN, the best at each charge that the defect held. A relaxation stops, often at its first step in the second functional, once it is predicted to gain under 4 meV more in the first or 8 meV in the second, and that gain is counted. One that runs out of steps may have up to 50 meV left. The size correction (after Kumagai and Oba) uses a static permittivity of 10.0 to 11.3 by axis.", "The remaining notes are on the crystal's structure and ground state.", "The gap in r²SCAN is typically 20 to 30% too narrow, by our tests."], "caution": "Some of these results are doubtful; see the notes after them.", "structure": {"cell": {"a": 7.787, "b": 7.935, "c": 5.645}, "sites": [["Ga", "4g", 0.1559, 0.3376, 0], ["Al", "4e", 0, 0, 0.245], ["As", "4h", 0.1892, 0.6851, 0.5], ["O", "2c", 0, 0.5, 0], ["O", "4g", 0.1177, 0.8988, 0], ["O", "4h", 0.1354, 0.9082, 0.5], ["O", "8i", 0.1501, 0.1942, 0.2664]], "relaxed_in": "r²SCAN", "starting_structure": "a guess, made by putting other elements into another crystal's structure, and relaxing or resizing it with learned potentials"}, "values": {"host_band_gap_eV": 5.0, "stable_charges": [0, -1, -2], "further_charges_may_be_stable": true, "transition_levels": [{"charges": "0/-1", "above_valence_band_eV": 3.23, "below_conduction_band_eV": 1.77}, {"charges": "-1/-2", "above_valence_band_eV": 4.14, "below_conduction_band_eV": 0.86}], "formation_energy_with_fermi_level_at_valence_band_top_eV": {"0": 1.6, "-1": 4.83, "-2": 8.97}, "formation_energy_with_fermi_level_in_mid_gap_eV": 1.6, "growth_for_these_energies": {"favours_the_defect": "most", "chemical_potentials_from_elements_at_0_K_eV": {"Ga": -1.98, "As": 0.0}, "in_equilibrium_with": ["solid Ga₂O₃ from the Materials Project", "solid Al₂O₃ from the Materials Project"]}, "opposite_growth": {"chemical_potentials_from_elements_at_0_K_eV": {"Ga": -2.89, "As": -0.8}, "in_equilibrium_with": ["solid AlAsO₃ from Alexandria", "solid As₂O₃ from the Materials Project"], "adds_to_formation_energy_eV": 0.1}, "unpaired_electrons": {"0": 0, "-1": 1, "-2": 0}, "capture_of_a_carrier": {"charge_before": -1, "captures": "hole", "zero_phonon_line_eV": 3.23, "relaxation_energy_eV": 1.35, "mean_phonon_energy_meV": 49, "huang_rhys_factor": 27.6, "classical_barrier_to_nonradiative_capture_eV": 0.66, "emission_peak_if_radiative_eV": 1.88, "emission_width_at_300_K_eV": 0.7}}, "ground_state": {"method": "r²SCAN", "program": "our DFT code", "energy_above_hull_meV_per_atom": 0, "magnetic_order": "none"}, "notes_on_the_results": {"notes": ["Aligned by the mean electrostatic potential, HSE06's valence-band top lies 0.58 eV below r²SCAN's, and its conduction-band bottom 0.35 eV above r²SCAN's, whose gap is 4.07 eV with the supercell's settings. Unless it is said below, a deep level stays put while those edges move, so its depth changes by that edge's shift.", "At a charge of −2, it has 3 O at 2.05 to 2.10 Å, where As had 3 O at 1.82 Å. At a charge of −1, with one unpaired electron and 59% of the atoms' spin on one Ga, it has 3 O at 1.90 Å, where As had 3 O at 1.82 Å. At a charge of 0, it has 3 O at 1.78 Å, where As had 3 O at 1.82 Å, and lies 0.5 Å off the site.", "At a charge of −1 the defect can capture a hole from the valence-band top, which frees 3.23 eV. The atoms then move, by 4.4 amu^½ Å in mass-weighted distance, and give 1.35 eV to phonons, so the emission peaks at 1.88 eV. Of that relaxation, 0.41 eV is the correction for the cell's size, mostly for the ions' polarisation beyond it. The motion and its forces are only those within the cell. By the forces that set off that motion, the phonons' mean energy is 49 meV, and so the Huang–Rhys factor is 28. That makes the band 0.60 eV wide at half its height in the cold, and 0.70 eV at 300 K. The two states' parabolas cross 0.66 eV up, which is the classical barrier to capture without light. Any error in HSE06's gap passes into these energies. Stiff modes rule the phonons' mean energy, so the Huang–Rhys factor is a lower bound. The hole is taken from its band's edge, though by this method it first traps itself in this crystal, by 0.68 eV, which would lower the zero-phonon line by as much. In our tests in GaN, this method's emission peaks were 0.15 to 0.9 eV too low.", "No run was made at a positive charge, since the search stops where PBEsol shows no level of the defect's own for more holes, so such a state isn't ruled out.", "O₂ is taken as no richer than at 1000 K and 1 bar, and all else is at 0 K. With the Fermi level less than 0.51 eV below the conduction-band bottom its energy is below zero, so it would form until it had pushed the Fermi level back.", "Only the nearest neighbours are listed, so longer bonds may be left out. HSE06 often makes so wide a gap too narrow, by a few tenths of an eV or, in the widest, by over 2 eV, so levels may lie further from one edge or both than is given, and one just inside the true gap may be missed. The edges' error also passes into the formation energies of charged states, and of those with a shallow or localised carrier."], "on_the_method": {"known_error": "This sort of defect wasn't checked systematically, but donors' levels deeper than 0.1 eV were 0.4 eV from measured ones on average, and anion vacancies' 0.6 eV; formation energies were 0.5 eV off for Schottky and Frenkel pairs, nearly all in halides, and a like calculation of neutral oxygen vacancies was 0.8 eV off."}}, "run_times": {"this_property": ["Our DFT code, r²SCAN single point (30 atoms, 24 k-points): 20 s on 4 vCPUs (Intel Xeon).", "Our DFT code, HSE06 single point with band energies (30 atoms, 16 k-points, bands at 2 k-points): 2.4 min on 16 vCPUs (Intel Xeon).", "Our DFT code, r²SCAN single point with band energies (30 atoms, 54 k-points, bands at 4 k-points): 34 s on 4 vCPUs (Intel Xeon).", "Our DFT code, r²SCAN DFPT Γ-point phonons, permittivity and Born charges with their ground state (30 atoms, 24 k-points, further k-points of its own for the field's response): 80 s on 16 vCPUs (Intel Xeon).", "pydefect, finite-size charge corrections, 8 runs: 2 to 3 s each on 4 vCPUs, summing to 19 s.", "Its runs, timed or not, include those on the perfect crystal, and any on an element, but not those behind its hull of competing phases."]}}